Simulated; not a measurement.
{"formula": "KMgHgCl5", "space_group": "C2/c", "property": "orbital make-up of the electronic states", "method": {"name": "r²SCAN+rVV10, with Löwdin's projections of the states", "program": "our DFT code", "known_error": "In our tests on 61 crystals, our DFT code and VASP agreed within 0.05 eV on a centre and 1 point on a share nine times in ten, but another choice of orbitals often changes a share by 10 to 60% of itself, and typically moves a centre by 0.1 eV, or by 0.3 for an early metal's d and 0.7 for a metal's p."}, "notes": ["Our DFT code projects the states on free atoms' orbitals, made orthogonal by Löwdin's method, and our own script averages over energy, so counts and shares are approximate.", "A shell's centre is the mean energy of the middle 80% of its filled states, over all its element's atoms, and its marks are the means around their 10% and 90% points. Its count includes its share of the bonds, so a formally empty shell has one too.", "Energies are from the valence-band top, and states are counted down to −17 eV. A shell may have gaps between its marks, so its centre is a mean and needn't be a level. Weight in a distant band can pull a mark far out, and the centre too.", "The shares of the highest filled and the lowest empty state are means over any states that are degenerate with them. Those within 0.3 eV can differ, since a flatter band nearby can outweigh that state.", "These states are calculated without spin–orbit coupling, which would split Hg 5d.", "The remaining notes are on the crystal's structure and ground state.", "The gap of a halide in r²SCAN+rVV10 is typically 25 to 35% too narrow, by our tests."], "caution": "Some of these results are doubtful; see the notes after them.", "structure": {"cell": {"a": 8.363, "b": 11.658, "c": 9.238, "beta": 109.48}, "sites": [["K", "4e", 0, 0.34, 0.25], ["Mg", "4a", 0, 0, 0], ["Hg", "4e", 0, 0.6782, 0.25], ["Cl", "4e", 0, 0.0691, 0.25], ["Cl", "8f", 0.1154, 0.1954, 0.5901], ["Cl", "8f", 0.1923, 0.4413, 0.9633]], "relaxed_in": "r²SCAN+rVV10", "starting_structure": "a calculated one from the Alexandria database"}, "values": {"filled_shells": {"K 3p": {"electrons_per_atom": 6.0, "centre_eV": -11.42, "lower_mark_eV": -11.5, "upper_mark_eV": -11.4}, "Hg 5d": {"electrons_per_atom": 10.0, "centre_eV": -5.18, "lower_mark_eV": -5.5, "upper_mark_eV": -2.9}, "Cl 3p": {"electrons_per_atom": 5.7, "centre_eV": -1.45, "lower_mark_eV": -3.6, "upper_mark_eV": -0.4}}, "shares_within_0.3_eV_of_the_valence_band_top_percent": {"Cl 3p": 93, "Hg 5d": 6, "the rest": 1}, "shares_within_0.3_eV_of_the_conduction_band_bottom_percent": {"Cl 3p": 27, "the rest": 73}, "shares_of_the_highest_filled_state_percent": {"Cl 3p": 92, "Hg 5d": 7, "the rest": 1}, "shares_of_the_lowest_empty_state_percent": {"Cl 3p": 23, "the rest": 77}}, "ground_state": {"method": "r²SCAN+rVV10", "program": "our DFT code", "energy_above_hull_meV_per_atom": 49, "magnetic_order": "none"}, "notes_on_the_results": {"notes": ["The highest energy at which K 3p holds most of the states is −11.34 eV, and the next band begins 5.70 eV above that.", "The rest of the states lies in shells that aren't named, such as most elements' outer s, or in no orbital, as between the atoms. At the conduction-band bottom it is so large that the named shells are a poor description. Most metals' empty p shells aren't projected on, so their neighbours' counts and shares take in part of that weight."]}, "run_times": {"this_property": ["Our DFT code, r²SCAN+rVV10 single point with density of states (16 atoms, 48 k-points, 567-point k-mesh for the density of states): 49 s on 16 vCPUs (Intel Xeon)."]}}